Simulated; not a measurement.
{"formula": "ThRh2Ge2", "space_group": "I4/mmm", "property": "plasma frequency and Fermi velocity", "method": {"name": "r²SCAN", "program": "The DFT code and BoltzTraP2 26.3.1", "known_error": "In our tests on 28 metals, its plasma frequencies missed the measured ones by 13% in the median and were mostly too high, most of all in the magnets Fe and FeSn, at 1.7 and 2.6 times the measured."}, "notes": ["BoltzTraP2 interpolated the bands from 210 irreducible k-points. The sums over the Fermi surface are at 300 K, without spin–orbit coupling. The plasma frequency is Drude's, unscreened. All electrons are taken to have one mean free path λ, which isn't calculated. Correlations that make electrons heavier are left out.", "The remaining notes are on the crystal's structure and ground state.", "A real form can lie above another if it is made at high pressure or temperature. DFT can also misrank two forms, as r²SCAN puts rutile above anatase, and hcp Co above bcc."], "structure": {"cell": {"a": 4.176, "c": 10.388}, "sites": [["Th", "2a", 0, 0, 0], ["Rh", "4d", 0, 0.5, 0.25], ["Ge", "4e", 0, 0, 0.3777]], "relaxed_in": "r²SCAN", "starting_structure": "a calculated one from the Materials Project"}, "values": {"plasma_frequency_eV": 3.75, "rms_fermi_velocity_1e5_m_per_s": 3.83, "resistivity_times_mean_free_path_1e-16_ohm_m2": 14.8, "lowest_plasma_frequency_eV": 3.25, "highest_plasma_frequency_eV": 4.59, "resistivity_times_mean_free_path_along_best_axis_1e-16_ohm_m2": 11.1, "resistivity_times_mean_free_path_along_worst_axis_1e-16_ohm_m2": 17.9}, "ground_state": {"method": "r²SCAN", "program": "dft", "energy_above_hull_meV_per_atom": 23, "magnetic_order": "none"}, "notes_on_the_results": {"notes": ["The plasma frequency is 3.25 eV in the ab plane and 4.59 along c, with a root mean square of 3.75. On their own k-mesh, these sums have 0.66 states per eV and atom at the Fermi level.", "The resistivity times λ is 17.9 × 10⁻¹⁶ Ω m² in the ab plane and 11.1 along c, with a harmonic mean of 14.8.", "The remaining notes are on the crystal's structure and ground state.", "The crystal lies 23 meV per atom above another structure of this formula, one built by analogy in space group P4/nmm."]}, "run_times": {"this_property": ["r²SCAN single point with band energies, 3 runs (5 atoms, 512 k-points): from 9 s (bands at 89 k-points) to 21 s (bands at 320 k-points) on 4 vCPUs (AMD EPYC), summing to 42 s.", "BoltzTraP2, band interpolation and Boltzmann transport, 2 runs (5 atoms, 4 bands): 5 s (89 irreducible k-points) and 5 s (210 irreducible k-points) on 4 vCPUs (AMD EPYC).", "Together these used 3.5 vCPU-minutes."]}}